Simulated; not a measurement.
{"material": "amorphous TiO₂", "defect": "S in place of O", "method": "These results are calculated by density functional theory, in the hybrid HSE06 unless a key names another functional. The film is modelled by 6 periodic cells, with no surface, which were chosen from 8 for a low energy and a wide gap. First the learned potential PET-MAD-S 1.6 quenched them from the melt at about 50 K/ps, with springs to keep hot anions from pairing. r²SCAN then aged each by keeping whichever of over 100 local disturbances lowered it, and r²SCAN+rVV10 relaxed it to zero stress. Plain r²SCAN then relaxed its atoms once more. Each site is a random O atom of a cell. The film only relaxes about the defect, and isn't melted or annealed with it, so an impurity that was there during growth may be bonded otherwise. Our plane-wave PAW DFT code relaxed each charge at fixed volume and spin, first in r²SCAN (500 eV) from distorted starts and from the neighbouring charges' structures, and then in HSE06 (450 eV) from the best of those, at Γ. Spin–orbit coupling and zero-point motion are left out. Charged cells have Kumagai and Oba's correction, and vertical levels that of Gake et al., both in our own code, with the film's dielectric constants from perturbation theory in r²SCAN, at Γ in one to three of its cells.", "known_error": "In our tests, mostly on vacancies, H and main-group guests in oxides and nitrides, a site's thermodynamic level in HSE06 moved by 0.05 eV in VASP at the same structures (root mean square), by 0.2 in a cell four times as large, and by 0.2 with 60% more starts, which moved a mean of six sites by 0.1. Most hardly moved, and a few by 1 eV or more. Those starts moved HSE06's vertical levels by 0.4 eV, and formation energies in both HSE06 and r²SCAN by 0.2, apart from two sites in Si₃N₄. Where we compared them, HSE06's gaps of such cells lay from about 1.5 eV under measured ones (SiO₂ and AlN) to about 1 over (Nb₂O₅), so whether a level near an edge is in a real film's gap isn't settled.", "check_against_measurements": "In HSE06, eleven vertical levels in amorphous oxides were 0.9 eV from measured absorption, photoemission and detrapping energies (root mean square), which misses our bar of 0.6, though an absorption also has the attraction that these leave out. The error in a change was 1.2 eV, against 2.1 for predicting none. HSE06's thermodynamic levels in two silicate glasses failed against redox potentials in melts: under 80% of pairs were in order, and changes were worse than predicting none. A melt compensates each charge and these cells don't, and the errors follow the defect's charge, by about 1 eV for each unit.", "definitions": "A level is the Fermi level at which two relaxed charges are equal in energy, whatever barrier lies between them. A vertical level keeps the atoms of its first charge, and has no attraction between electron and hole. Each method's edges are its own highest filled and lowest empty levels of the same cell with nothing added. They can be tail states, and they and the film's own traps can lie on the miscoordinated atoms that a fast quench leaves. U is the level at which a charge gains an electron less that at which it loses one. It is given only at sites where every carrier is on or beside the defect, so its mean needn't be the difference of the mean levels. A carrier counts as spread if under about half of it lies in a sphere of 15 atoms' volume. So small a cell can't hold a shallow, hydrogen-like state. A state with no unpaired electron is spin-restricted. Each method has its own state of each charge, which is the lowest that it found, except that one with a spread carrier has to be 0.7 eV lower to count, and one with a carrier trapped elsewhere 0.5 eV. Charges that weren't tried can be lower, as the film itself can trap further carriers. A bond is any contact within 0.45 Å of the covalent radii's sum that no third atom bridges at over 80°. Formation energies have the Fermi level at the method's own valence edge, and exchange atoms with orthorhombic S₈ and O₂ molecules. They leave out what the glass itself gained, where undoing the defect shows a gain. An atom's spin or share is that in its Voronoi cell.", "charges_tried": ["+2", "+1", "0", "−1"], "site": "3 of 6", "place_angstrom": [6.07, 3.58, 7.82], "bonds_of_the_O_that_was_there_in_r2scan": "Ti at 1.90, Ti at 1.96, Ti at 2.00 Å", "the_host_cells_atoms_by_number_of_bonds_in_r2scan": {"O": {"2": 15, "3": 51, "4": 6}, "Ti": {"5": 11, "6": 23, "7": 2}}, "structure_before_relaxing_made_from_the_r2scan_host": {"lattice_angstrom": [[10.487, 0.106, 0.014], [0.114, 10.981, 0.241], [0.017, 0.239, 10.713]], "positions_angstrom": {"O1": [6.76, 10.45, 10.22], "O2": [5.53, 4.83, 2.28], "O3": [4.77, 5.55, 10.15], "O4": [4.25, 8.07, 8.54], "O5": [6.57, 1.28, 1.33], "O6": [2.35, 3.66, 6.35], "O7": [2.44, 10.53, 4.53], "O8": [7.01, 5.62, 9.1], "O9": [0.89, 9.74, 0.11], "O10": [2.96, 9.18, 2.09], "O11": [5.14, 6.14, 7.32], "O12": [2.54, 11.28, 7.85], "O13": [1.26, 11.02, 2.43], "O14": [10.51, 5.24, 1.99], "O15": [5.25, 8.4, 5.93], "O16": [8.03, 5.24, 6.68], "O17": [10.33, 3.77, 10.89], "O18": [1.51, 1.32, -0.18], "O19": [10.34, 4.93, 7.31], "O20": [3.52, 6.74, 1.22], "O21": [10.3, 7.32, 6.8], "O22": [0.78, 2.41, 7.95], "O23": [7.03, 9.34, 4.1], "O24": [3.74, 6.77, 4.85], "O25": [4.7, 3.18, 0.64], "O26": [0.74, 2.7, 3.22], "O27": [9.84, 6.08, 9.46], "O28": [2.83, 9.12, 6.83], "O29": [0.33, 7.08, 0.6], "O30": [8.21, 10.33, 1.95], "O31": [8.21, 3.77, 2.57], "O32": [4.35, 1.87, 6.59], "O33": [9.52, 1.55, 1.7], "O34": [2.28, 6.34, 6.64], "O35": [9.49, 0.78, 10.05], "O36": [1.32, 7.17, 3.48], "O37": [3.7, 0.89, 0.93], "O38": [1.83, 5.41, 9.43], "O39": [3.73, 10.24, 10.18], "O40": [3.15, 4.97, 3.31], "O41": [10.23, 10.97, 6.58], "O42": [1.46, 1.49, 5.5], "O43": [0.58, 9.13, 5.17], "O44": [6.75, 1.93, 5.93], "O45": [3.51, 2.12, 3.72], "O46": [2.32, 4.02, 0.86], "O47": [6.95, 8.31, 8.52], "O48": [8.75, 9.08, 10.48], "O49": [0.47, 4.95, 4.96], "O50": [6.54, 6.06, 4.81], "O51": [5.69, 9.83, 1.75], "O52": [7.14, 3.56, 0.11], "O53": [5.52, 7.39, 3.0], "O54": [8.14, 7.61, 2.1], "O55": [1.34, 7.93, 8.83], "O56": [5.59, 1.83, 9.49], "O57": [9.43, 2.62, 5.8], "O58": [5.1, 4.12, 5.14], "O59": [5.49, 11.17, 4.68], "O60": [5.88, 7.73, 0.26], "O61": [5.42, 10.62, 7.65], "O62": [3.34, 3.02, 9.01], "O63": [6.24, 2.22, 3.41], "O64": [7.73, 0.83, 7.91], "O65": [9.6, 9.26, 8.29], "O66": [8.37, 7.79, 5.57], "O67": [8.86, 3.25, 8.81], "O68": [8.22, 0.63, 4.18], "O69": [10.38, 9.05, 2.5], "O70": [9.11, 6.4, 3.88], "O71": [7.87, 10.01, 6.6], "Ti72": [10.1, 7.09, 2.41], "Ti73": [6.88, 0.27, 3.06], "Ti74": [0.61, 5.41, 10.81], "Ti75": [2.98, 2.71, 10.76], "Ti76": [8.49, 1.1, 5.98], "Ti77": [5.48, 0.38, 0.22], "Ti78": [4.95, 5.67, 3.89], "Ti79": [7.42, 7.51, 3.91], "Ti80": [9.43, 6.11, 5.74], "Ti81": [3.8, 7.49, 6.71], "Ti82": [4.58, 8.16, 1.65], "Ti83": [1.9, 1.37, 3.67], "Ti84": [1.07, 6.27, 8.04], "Ti85": [3.83, 9.94, 8.34], "Ti86": [7.85, 9.9, 8.75], "Ti87": [0.51, 3.39, 6.18], "Ti88": [2.47, 10.56, 0.81], "Ti89": [1.44, 9.22, 3.44], "Ti90": [6.04, 1.59, 7.64], "Ti91": [1.59, 10.61, 6.23], "Ti92": [5.01, 2.14, 4.78], "Ti93": [0.11, 8.61, 9.93], "Ti94": [6.15, 4.94, 6.49], "Ti95": [5.8, 7.1, 9.22], "Ti96": [2.7, 2.28, 7.46], "Ti97": [3.92, 4.97, 1.14], "Ti98": [9.79, -0.08, 1.13], "Ti99": [6.17, 9.84, 5.77], "Ti100": [9.58, 9.05, 6.4], "Ti101": [9.91, 3.35, 2.09], "Ti102": [5.78, 3.96, 9.72], "Ti103": [6.61, 3.27, 1.87], "Ti104": [2.11, 5.84, 4.5], "Ti105": [8.69, 4.97, 8.52], "Ti106": [7.34, 8.94, 0.95], "Ti107": [10.29, 2.3, 9.58], "S108": [6.07, 3.58, 7.82]}}, "gap_in_hse06_ev": 4.27, "gap_in_r2scan_ev": 3.01, "levels": [{"charges": "+2/+1", "above_valence_edge_in_hse06_ev": 3.58, "below_conduction_edge_in_hse06_ev": 0.69, "above_valence_edge_in_r2scan_ev": 2.63}, {"charges": "+1/0", "above_valence_edge_in_hse06_ev": 1.97, "below_conduction_edge_in_hse06_ev": 2.3, "above_valence_edge_in_r2scan_ev": 1.26}, {"charges": "0/−1", "above_valence_edge_in_hse06_ev": 3.99, "below_conduction_edge_in_hse06_ev": 0.28, "above_valence_edge_in_r2scan_ev": 2.72, "notes_on_hse06": ["Here the spin changes on the atoms beside the S, and hardly on the S itself."]}, {"charges": "+2/0", "above_valence_edge_in_hse06_ev": 2.78, "below_conduction_edge_in_hse06_ev": 1.49, "above_valence_edge_in_r2scan_ev": 1.94}], "vertical_levels": [{"from_charge": "+1", "to_charge": "0", "above_valence_edge_in_hse06_ev": 3.01, "below_conduction_edge_in_hse06_ev": 1.26}, {"from_charge": "0", "to_charge": "+1", "above_valence_edge_in_hse06_ev": 0.97, "below_conduction_edge_in_hse06_ev": 3.3}, {"from_charge": "−1", "to_charge": "0", "above_valence_edge_in_hse06_ev": 3.16, "below_conduction_edge_in_hse06_ev": 1.11}], "u_by_charge_in_hse06_ev": {"+1": -1.61, "0": 2.02}, "states_in_hse06": [{"charge": "+2", "unpaired_electrons": 0, "carriers": "on or beside the defect", "lowest_of_the_charges_tried_at_fermi_levels": "below 2.78 eV", "formation_energy_in_r2scan_ev": 0.38, "correction_included_in_hse06_ev": 0.21, "bonds_of_the_added_S": "O at 1.64, Ti at 2.39, Ti at 2.60, Ti at 2.65 Å", "new_bonds_between_anions": ["O32–S108 at 1.64 Å"], "other_minima": [{"uncorrected_energy_over_this_in_hse06_ev": 0.28, "unpaired_electrons": 0}], "unpaired_electrons_tried_in_either_method": [0, 2], "starts": {"HSE06": 2, "r²SCAN": 18}, "largest_force_ev_per_angstrom": 0.025, "relaxed_positions_of_atoms_that_moved_over_0.15_angstrom": {"O1": [7.01, 10.41, 9.94], "O2": [5.48, 4.83, 2.51], "O3": [5.01, 5.64, 10.29], "O4": [4.14, 8.27, 8.88], "O5": [6.23, 1.55, 2.02], "O6": [1.87, 3.71, 6.55], "O8": [6.8, 4.75, 8.62], "O9": [1.92, 9.39, -0.73], "O11": [5.05, 6.49, 7.51], "O12": [2.58, 11.31, 7.68], "O14": [10.22, 5.3, 1.65], "O15": [5.11, 8.84, 6.2], "O16": [7.98, 5.22, 6.54], "O17": [10.83, 3.72, 10.88], "O18": [1.75, 1.45, 0.09], "O19": [10.15, 4.56, 7.03], "O20": [3.69, 6.92, 1.18], "O21": [10.39, 7.01, 6.72], "O22": [0.78, 2.04, 8.48], "O24": [3.61, 7.22, 4.76], "O25": [4.12, 3.27, 0.51], "O27": [9.49, 5.6, 9.48], "O28": [2.61, 9.05, 7.13], "O30": [8.14, 10.42, 1.82], "O31": [8.48, 3.62, 2.79], "O32": [4.34, 2.33, 6.67], "O33": [9.56, 1.75, 1.31], "O34": [2.39, 6.25, 6.51], "O35": [10.4, 0.1, 10.56], "O36": [1.15, 7.17, 3.34], "O37": [3.41, 0.82, 1.83], "O38": [1.64, 4.71, 9.11], "O39": [3.92, 10.86, 10.57], "O40": [3.12, 5.21, 3.3], "O41": [10.29, 10.8, 6.39], "O43": [0.86, 8.95, 5.19], "O44": [6.54, 0.87, 6.29], "O45": [3.68, 2.21, 4.02], "O46": [2.22, 4.82, 0.72], "O47": [7.04, 8.02, 8.64], "O48": [8.91, 8.93, 10.36], "O49": [0.48, 4.97, 4.75], "O50": [6.46, 6.38, 4.96], "O51": [5.7, 10.07, 1.76], "O52": [6.91, 3.66, 0.56], "O54": [8.15, 7.75, 2.02], "O55": [1.09, 7.02, 9.05], "O56": [5.78, 1.8, 10.01], "O57": [9.4, 2.4, 5.85], "O58": [4.77, 4.76, 5.43], "O59": [5.54, 11.18, 4.48], "O60": [5.9, 7.97, 0.31], "O61": [5.11, 10.77, 8.26], "O62": [3.31, 2.79, 8.92], "O63": [6.4, 2.94, 4.24], "O64": [8.19, 0.51, 8.02], "O65": [9.96, 9.06, 8.2], "O66": [8.72, 7.78, 5.27], "O67": [8.85, 2.91, 9.19], "O70": [8.91, 6.18, 3.69], "O71": [8.02, 9.66, 6.66], "Ti72": [9.96, 7.06, 2.32], "Ti73": [6.94, 0.05, 3.02], "Ti74": [0.54, 5.67, 10.53], "Ti75": [2.39, 3.41, 10.37], "Ti76": [8.58, 0.82, 6.08], "Ti77": [4.92, 0.7, 0.86], "Ti78": [4.88, 5.86, 4.02], "Ti80": [9.37, 5.96, 5.56], "Ti81": [3.74, 7.68, 6.67], "Ti82": [4.62, 8.33, 1.72], "Ti83": [2.27, 1.32, 3.52], "Ti84": [1.11, 5.56, 7.59], "Ti85": [3.49, 10.01, 8.78], "Ti86": [8.15, 9.52, 8.68], "Ti87": [0.49, 3.16, 5.44], "Ti88": [2.28, 10.71, 0.79], "Ti90": [6.35, 0.87, 8.45], "Ti92": [5.24, 1.91, 5.0], "Ti93": [0.44, 8.53, 9.77], "Ti94": [6.09, 5.29, 6.61], "Ti95": [5.56, 7.26, 9.33], "Ti96": [2.38, 2.22, 7.53], "Ti97": [3.94, 5.14, 1.23], "Ti98": [9.82, -0.06, 1.52], "Ti99": [6.33, 9.99, 5.79], "Ti100": [9.83, 8.8, 6.3], "Ti101": [10.1, 3.41, 2.05], "Ti102": [5.74, 3.84, 10.03], "Ti103": [6.75, 3.38, 2.43], "Ti104": [2.09, 6.06, 4.45], "Ti105": [8.67, 4.5, 8.36], "Ti106": [7.42, 9.05, 0.69], "Ti107": [10.29, 2.08, 9.98], "S108": [5.51, 3.14, 7.49]}}, {"charge": "+1", "unpaired_electrons": 1, "carriers": "on or beside the defect", "formation_energy_in_r2scan_ev": 3.01, "correction_included_in_hse06_ev": 0.11, "bonds_of_the_added_S": "Ti at 2.36, Ti at 2.43, Ti at 3.04 Å", "atoms_with_most_spin": [{"atom": "S108", "spin": 0.74}], "unpaired_electrons_tried_in_either_method": [1], "starts": {"HSE06": 1, "r²SCAN": 23}, "largest_force_ev_per_angstrom": 0.028, "relaxed_positions_of_atoms_that_moved_over_0.15_angstrom": {"O8": [6.98, 5.61, 9.27], "O11": [5.24, 6.29, 7.38], "O15": [5.47, 8.4, 6.01], "O16": [8.07, 5.67, 6.87], "O21": [10.42, 7.36, 6.66], "O44": [6.58, 1.24, 5.9], "O47": [6.98, 8.1, 8.29], "O48": [8.68, 9.0, 10.34], "O50": [6.57, 6.24, 4.86], "O58": [5.07, 3.96, 4.94], "O59": [5.43, 11.03, 4.42], "O63": [6.35, 2.15, 3.48], "O70": [9.16, 6.54, 3.9], "Ti78": [5.05, 5.49, 4.08], "Ti90": [6.07, 1.32, 7.77], "Ti94": [6.74, 7.03, 6.71], "Ti95": [5.59, 6.94, 9.4], "Ti97": [3.85, 4.94, 1.37], "Ti99": [6.16, 10.07, 5.75], "S108": [6.2, 3.65, 7.48]}}, {"charge": "0", "unpaired_electrons": 0, "lowest_of_the_charges_tried_at_fermi_levels": "above 2.78 eV and below 3.99 eV", "formation_energy_in_r2scan_ev": 4.27, "bonds_of_the_added_S": "Ti at 2.26, Ti at 2.31, Ti at 2.65 Å", "other_minima": [{"uncorrected_energy_over_this_in_hse06_ev": 0.08, "unpaired_electrons": 0}], "unpaired_electrons_tried_in_either_method": [0, 2], "starts": {"HSE06": 3, "r²SCAN": 18}, "largest_force_ev_per_angstrom": 0.042, "relaxed_positions_of_atoms_that_moved_over_0.15_angstrom": {"O8": [6.98, 5.72, 9.33], "O11": [5.24, 6.33, 7.41], "O15": [5.45, 8.42, 6.01], "O16": [8.07, 5.74, 6.87], "O21": [10.41, 7.37, 6.67], "O24": [3.79, 6.67, 4.96], "O34": [2.32, 6.33, 6.79], "O44": [6.59, 1.31, 5.88], "O47": [6.96, 8.16, 8.27], "O48": [8.67, 9.03, 10.34], "O50": [6.56, 6.27, 4.87], "O58": [5.09, 3.97, 4.94], "O59": [5.41, 11.04, 4.44], "O70": [9.15, 6.55, 3.89], "Ti78": [5.05, 5.5, 4.08], "Ti79": [7.4, 7.61, 3.79], "Ti90": [6.07, 1.46, 7.74], "Ti94": [6.73, 7.09, 6.73], "Ti95": [5.59, 6.95, 9.42], "Ti97": [3.84, 4.95, 1.36], "Ti99": [6.13, 10.09, 5.77], "Ti105": [8.53, 4.92, 8.53], "S108": [6.37, 3.7, 7.6]}}, {"charge": "−1", "unpaired_electrons": 1, "carriers": "on or beside the defect", "lowest_of_the_charges_tried_at_fermi_levels": "above 3.99 eV", "formation_energy_in_r2scan_ev": 6.98, "correction_included_in_hse06_ev": -0.04, "bonds_of_the_added_S": "Ti at 2.27, Ti at 2.31, Ti at 2.57 Å", "atoms_with_most_spin": [{"atom": "Ti105", "spin": 0.78, "from_the_added_atom_angstrom": 2.6, "bonds": "O at 1.84, O at 1.96, O at 1.98, O at 2.03, O at 2.25, S at 2.57 Å"}], "other_minima": [{"uncorrected_energy_over_this_in_hse06_ev": -0.37, "unpaired_electrons": 1, "carriers": "some trapped elsewhere in the film"}, {"uncorrected_energy_over_this_in_hse06_ev": -0.24, "unpaired_electrons": 1, "carriers": "some trapped elsewhere in the film"}], "unpaired_electrons_tried_in_either_method": [1], "starts": {"HSE06": 4, "r²SCAN": 14}, "largest_force_ev_per_angstrom": 0.031, "relaxed_positions_of_atoms_that_moved_over_0.15_angstrom": {"O3": [4.6, 5.55, 10.19], "O4": [4.12, 8.12, 8.61], "O8": [6.88, 5.77, 9.35], "O11": [5.19, 6.35, 7.42], "O15": [5.43, 8.44, 6.0], "O16": [8.06, 5.81, 6.93], "O21": [10.4, 7.37, 6.67], "O24": [3.79, 6.68, 4.97], "O44": [6.6, 1.35, 5.87], "O47": [6.93, 8.2, 8.27], "O48": [8.67, 9.0, 10.35], "O50": [6.56, 6.26, 4.89], "O58": [5.09, 3.97, 4.94], "O59": [5.41, 11.05, 4.44], "O67": [8.96, 3.08, 8.86], "Ti78": [5.05, 5.51, 4.09], "Ti90": [6.07, 1.47, 7.73], "Ti94": [6.72, 7.08, 6.76], "Ti95": [5.52, 6.96, 9.44], "Ti97": [3.84, 4.94, 1.39], "Ti99": [6.13, 10.08, 5.77], "Ti105": [8.44, 4.82, 8.59], "S108": [6.35, 3.72, 7.58]}}]}